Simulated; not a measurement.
{"formula": "Tl2O3", "space_group": "Ia-3", "property": "relaxed structure and ground state", "method": {"name": "revPBE+D3", "program": "dft", "in_general": "The crystal is relaxed with density functional theory in a plane-wave PAW code, using revPBE+D3, with spin. That is revPBE, a GGA functional, with the D3(BJ) correction for dispersion forces. DFT starts from a learned potential's guess (PET-MAD or PET-OMat) where that lies near the starting structure, and from the starting structure too where the guess goes far. A few collinear magnetic orders are tried wherever a moment survives, and the relaxation keeps the starting symmetry unless such an order lowers it. All this is at 0 K, for perfectly ordered crystals, without zero-point energy, spin–orbit coupling or a Hubbard U."}, "values": {"volume_Å3_per_atom": 15.35, "density_g_per_cm3": 9.89, "formation_energy_eV_per_atom": -0.636, "band_gap_eV": 0.0, "magnetic_order": "none"}, "structure": {"cell": {"a": 10.708}, "sites": [["Tl", "8a", 0, 0, 0], ["Tl", "24d", 0.2832, 0, 0.25], ["O", "48e", 0.0956, 0.139, 0.6328]], "relaxed_in": "revPBE+D3", "starting_structure": "a measured one from the Crystallography Open Database", "before_relaxation": {"space_group": "Ia-3", "cell": {"a": 10.536}, "sites": [["Tl", "8a", 0, 0, 0], ["Tl", "24d", 0.2843, 0, 0.25], ["O", "48e", 0.1069, 0.1482, 0.6397]]}}, "measured": ["Measured at an unlisted temperature: a = 10.536 Å (Berastegui et al., Solid State Sciences 6, 433, 2004; COD 1535188). The relaxed volume is 5.0% larger. In the measured cell, the relaxed fractional coordinates put every atom within 0.17 Å of its measured place. One Tl atom's 6 nearest O in the measured crystal lie at a mean of 2.42 Å, and in the relaxed one the same atoms lie at a mean of 2.30 Å. Either the calculation or the measurement may be at fault, since published coordinates are often much less sure than the cell."], "notes_on_the_results": {"notes": ["Relaxed Tl₂O₃: space group Ia-3, 40 atoms in the primitive cell, 15.35 Å³ per atom, 9.89 g/cm³", "Neighbours: Tl1 has 6 O at 2.30 Å [TlO₆ octahedron, angles 81 to 99°]. Tl2 has 6 O (2 at 2.25, 2 at 2.33 and 2 at 2.34 Å). O has 4 Tl at 2.25 to 2.34 Å. The shortest Tl–Tl distance is 3.54 Å.", "DFT ends in this structure both from the starting structure and from a learned potential's guess.", "Formation energy: −0.636 eV per atom, from hcp Tl (space group P6_3/mmc) and O₂ molecules.", "Magnetism: no moments survive from a start with parallel spins.", "Band gap (revPBE+D3): none, or under 0.05 eV, as the valence and conduction bands touch or nearly do. The density of states at the Fermi level, averaged over about 0.1 eV, is 0.08 per eV per atom."]}, "run_times": {"this_calculation": ["The learned potential PET-MAD, first guess at the structure, which DFT may not use (40 atoms): 13 s on 4 vCPUs (Intel Xeon).", "revPBE+D3 single point, 4 runs (40 atoms): from 8 s (32 k-points, light settings) to 17 s (3×3×3 k-mesh, spin-polarised) on 4 vCPUs (AMD EPYC), summing to 55 s.", "revPBE+D3 single point (40 atoms, 6×6×6 k-mesh): 16 s on 16 vCPUs (AMD EPYC).", "revPBE+D3 relaxation, 2 runs (40 atoms): 11 s (3×3×3 k-mesh, 5 steps) and 12 s (4×4×4 k-mesh, 6 steps) on 16 vCPUs.", "revPBE+D3 single point with band energies (40 atoms, 5×5×5 k-mesh, bands at 38 k-points): 21 s on 16 vCPUs (AMD EPYC).", "s-dftd3, D3 dispersion energies at several volumes (40 atoms): 1 s on 4 vCPUs (AMD EPYC).", "Together these used 21 vCPU-minutes."]}}